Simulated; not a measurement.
{"formula": "Ag7Al3", "space_group": "C2/m", "property": "plasma frequency and Fermi velocity", "method": {"name": "r²SCAN", "program": "The DFT code and BoltzTraP2 26.3.1", "known_error": "In our tests on 28 metals, its plasma frequencies missed the measured ones by 13% in the median and were mostly too high, most of all in the magnets Fe and FeSn, at 1.7 and 2.6 times the measured."}, "notes": ["BoltzTraP2 interpolated the bands from 7641 irreducible k-points. The sums over the Fermi surface are at 300 K, without spin–orbit coupling. The plasma frequency is Drude's, unscreened. All electrons are taken to have one mean free path λ, which isn't calculated. Correlations that make electrons heavier are left out."], "values": {"plasma_frequency_eV": 7.52, "rms_fermi_velocity_1e5_m_per_s": 11.6, "resistivity_times_mean_free_path_1e-16_ohm_m2": 10.5, "lowest_plasma_frequency_eV": 6.92, "highest_plasma_frequency_eV": 7.84, "resistivity_times_mean_free_path_along_best_axis_1e-16_ohm_m2": 9.84, "resistivity_times_mean_free_path_along_worst_axis_1e-16_ohm_m2": 12.0}, "structure": {"cell": {"a": 14.54, "b": 4.104, "c": 5.687, "beta": 103.04}, "sites": [["Ag", "2a", 0, 0, 0], ["Ag", "4i", 0.2025, 0, 0.6116], ["Ag", "4i", 0.3931, 0, 0.1846], ["Ag", "4i", 0.405, 0, 0.6902], ["Al", "2c", 0, 0, 0.5], ["Al", "4i", 0.1986, 0, 0.1098]], "relaxed_in": "r²SCAN", "starting_structure": "a calculated one from the Alexandria database"}, "ground_state": {"method": "r²SCAN", "program": "dft", "energy_above_hull_meV_per_atom": 28, "magnetic_order": "none"}, "notes_on_the_results": {"notes": ["The plasma frequency is 7.84 eV along b, 7.77 at 5° from c and 6.92 at 5° from the normal to the bc plane, with a root mean square of 7.52. On their own k-mesh, these sums have 0.26 states per eV and atom at the Fermi level.", "The resistivity times λ is 9.84 × 10⁻¹⁶ Ω m² at 5° from the normal to the ab plane, 10.1 along b and 12.0 at 5° from a, with a harmonic mean of 10.5."]}, "run_times": {"this_property": ["r²SCAN single point with band energies, 18 runs (10 atoms, 280 k-points): from 9 s (bands at 128 k-points) to 27 s (bands at 955 k-points) on 16 vCPUs (AMD EPYC), summing to 5.7 min.", "BoltzTraP2, band interpolation and Boltzmann transport, 4 runs (10 atoms, 5 bands): from 12 s (384 irreducible k-points) to 55 s (2,806 irreducible k-points) on 4 vCPUs (AMD EPYC), summing to 97 s.", "BoltzTraP2, band interpolation and Boltzmann transport (10 atoms, 5 bands, 7,641 irreducible k-points): 2.1 min on 32 vCPUs (AMD EPYC).", "Together these used 2.8 vCPU-hours."]}}